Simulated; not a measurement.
{"material": "NiAl(110) on V-ended V₃Si(001) (A15 structure)", "family": "metal films on silicides and a germanide", "design": {"metal": "NiAl(110)", "substrate": "V3Si(001):V"}, "interface": "NiAl(110) on V-ended V₃Si(001) (A15 structure)", "metal_structure": "caesium chloride", "model": "A clean film on a clean face, at 0 K. It is strained to a common cell with at least six of its atoms to a layer, and never to a smaller one or a multiple of that, even where the two lattices match, so it usually meets the face at many different sites. The work of adhesion is the work to part them, or twice the metal's surface energy if that is less. The contact angle follows from it by the Young–Dupré equation.", "method": "r²SCAN+rVV10 with PAW at 450 eV, in the DFT code. The learned potential PET-MAD searched for the face's reconstruction and the film's placing, and DFT relaxed the lowest that it found, with the ceramic's lower half held and the film's outer layers rigid. There is no dipole correction. Each material's crystal and surface energy, and an insulator's band edges, were calculated once beforehand, and aren't among this design's timed runs.", "check_against_measurements": {"summary": "No measurement of wetting was found for these crystals, so the values are unchecked. On insulating oxides and halides, the same method's changes were 0.73 J/m² off, against 0.84 for predicting none.", "properties": {}}, "warnings": ["This face's ending names its highest atoms, or an ionic crystal's highest cation, which needn't make up its whole outer plane.", "The film is perfectly ordered, and none of its elements is let gather at a face. Its contact angle is only formal."], "caution": "Some of these results are doubtful; see the notes after them.", "work_of_adhesion_J_per_m2": 3.21, "work_to_part_J_per_m2": 3.21, "work_to_part_before_sides_relax_J_per_m2": 4.18, "work_to_part_by_PET_MAD_J_per_m2": 2.62, "given_back_as_sides_relax_J_per_m2": {"film": 0.65, "ceramic": 0.33}, "contact_angle_degrees": 53, "metal_surface_energy_J_per_m2": 2.0, "ceramic_surface_energy_mean_of_both_faces_J_per_m2": 2.97, "first_layer_above_highest_ceramic_atom_angstrom": 1.71, "first_layer_to_nearest_ceramic_atom": {"Al–V": {"least_angstrom": 2.42, "mean_angstrom": 2.59, "film_atoms": 6, "film_atoms_near_the_least": 6, "near_means_within_angstrom": 0.35}, "Al–Si": {"least_angstrom": 2.85, "mean_angstrom": 3.3, "film_atoms": 6, "film_atoms_near_the_least": 4, "near_means_within_angstrom": 0.35}, "Ni–V": {"least_angstrom": 2.32, "mean_angstrom": 2.44, "film_atoms": 6, "film_atoms_near_the_least": 6, "near_means_within_angstrom": 0.35}, "Ni–Si": {"least_angstrom": 2.36, "mean_angstrom": 3.24, "film_atoms": 6, "film_atoms_near_the_least": 2, "near_means_within_angstrom": 0.35}}, "in_the_top_angstrom_of_a_cell_of_the_bare_face": "1 V", "area_angstrom2": 65.4, "film_principal_strains": [0.0006, -0.0567], "angle_as_laid_between_film_shortest_in_plane_bond_and_face_shortest_repeat_degrees": 0.0, "k_mesh": [5, 2, 1], "crystals": ["V₃Si is indexed in Pm-3n, with a = 4.668 Å, as DFT relaxed it. It started from the Crystallography Open Database's entry 2300555, which PET-MAD relaxed first.", "NiAl is indexed in Pm-3m, with a = 2.857 Å, as DFT relaxed it. It started from the Crystallography Open Database's entry 9008802, which PET-MAD relaxed first."], "structure_relaxed_by_PET_MAD": {"cell_angstrom": [[4.668, 0.0, 0.0], [0.0, 14.005, 0.0], [0.0, 0.0, 26.949]], "elements": ["V", "V", "V", "V", "V", "V", "Si", "Si", "Si", "V", "V", "V", "V", "V", "V", "V", "V", "V", "Si", "Si", "Si", "V", "V", "V", "V", "V", "V", "V", "V", "V", "Si", "Si", "Si", "V", "V", "V", "V", "V", "V", "V", "V", "V", "Si", "Si", "Si", "V", "V", "V", "Al", "Al", "Al", "Al", "Al", "Al", "Ni", "Ni", "Ni", "Ni", "Ni", "Ni", "Al", "Al", "Al", "Al", "Al", "Al", "Ni", "Ni", "Ni", "Ni", "Ni", "Ni", "Al", "Al", "Al", "Al", "Al", "Al", "Ni", "Ni", "Ni", "Ni", "Ni", "Ni", "Al", "Al", "Al", "Al", "Al", "Al", "Ni", "Ni", "Ni", "Ni", "Ni", "Ni"], "positions_angstrom": [[2.333, 3.515, 5.627], [2.333, 8.184, 5.627], [2.333, 12.852, 5.627], [2.333, 1.152, 5.628], [2.333, 5.821, 5.628], [2.333, 10.489, 5.628], [4.667, 0.0, 5.5], [4.667, 4.668, 5.5], [4.667, 9.337, 5.5], [4.667, 2.334, 6.493], [4.667, 7.003, 6.493], [4.667, 11.671, 6.493], [1.17, 14.005, 7.821], [1.17, 4.668, 7.821], [1.17, 9.337, 7.821], [3.497, 14.005, 7.821], [3.497, 4.668, 7.821], [3.497, 9.336, 7.821], [2.334, 2.334, 7.857], [2.334, 7.002, 7.857], [2.334, 11.671, 7.857], [0.0, 2.334, 8.978], [0.0, 7.003, 8.978], [0.0, 11.671, 8.978], [2.338, 3.501, 10.148], [2.336, 8.185, 10.147], [2.325, 12.841, 10.142], [2.326, 1.158, 10.165], [2.336, 5.82, 10.129], [2.335, 10.506, 10.139], [-0.014, -0.003, 10.181], [0.005, 4.66, 10.153], [0.006, 9.347, 10.177], [4.685, 2.318, 11.339], [4.652, 7.01, 11.317], [4.66, 11.684, 11.327], [1.118, 14.006, 12.529], [1.148, 4.655, 12.532], [1.148, 9.359, 12.678], [3.537, -0.022, 12.668], [3.534, 4.683, 12.476], [3.533, 9.331, 12.524], [2.385, 2.328, 12.463], [2.281, 6.996, 12.406], [2.327, 11.672, 12.424], [0.074, 2.494, 13.461], [-0.071, 6.926, 13.421], [-0.007, 11.617, 13.486], [4.624, 8.44, 15.349], [6.067, 5.897, 15.28], [7.369, 10.454, 15.027], [4.5, 15.113, 15.434], [6.1, 12.998, 15.22], [7.448, 17.576, 15.029], [7.02, 7.966, 14.508], [3.711, 5.843, 15.382], [5.096, 10.72, 15.579], [6.896, 15.226, 14.591], [3.716, 12.871, 15.42], [5.142, 17.672, 15.472], [6.059, 9.446, 17.4], [7.561, 7.157, 17.26], [4.447, 11.828, 17.482], [6.044, 16.434, 17.328], [7.531, 14.137, 17.34], [4.461, 18.813, 17.444], [5.228, 7.124, 17.415], [6.807, 18.766, 17.33], [3.715, 9.471, 17.397], [5.21, 14.11, 17.462], [6.799, 11.767, 17.308], [3.698, 16.47, 17.364], [4.473, 8.296, 19.428], [6.029, 5.962, 19.428], [7.586, 10.63, 19.428], [4.473, 15.298, 19.428], [6.029, 12.964, 19.428], [7.586, 17.633, 19.428], [6.808, 8.296, 19.428], [3.695, 5.962, 19.428], [5.251, 10.63, 19.428], [6.808, 15.298, 19.428], [3.695, 12.964, 19.428], [5.251, 17.633, 19.428], [6.029, 9.463, 21.449], [7.586, 7.129, 21.449], [4.473, 11.797, 21.449], [6.029, 16.466, 21.449], [7.586, 14.131, 21.449], [4.473, 18.8, 21.449], [5.251, 7.129, 21.449], [6.808, 18.8, 21.449], [3.695, 9.463, 21.449], [5.251, 14.131, 21.449], [6.808, 11.797, 21.449], [3.695, 16.466, 21.449]]}, "structure_relaxed_by_DFT": {"cell_angstrom": [[4.668, 0.0, 0.0], [0.0, 14.005, 0.0], [0.0, 0.0, 26.949]], "elements": ["V", "V", "V", "V", "V", "V", "Si", "Si", "Si", "V", "V", "V", "V", "V", "V", "V", "V", "V", "Si", "Si", "Si", "V", "V", "V", "V", "V", "V", "V", "V", "V", "Si", "Si", "Si", "V", "V", "V", "V", "V", "V", "V", "V", "V", "Si", "Si", "Si", "V", "V", "V", "Al", "Al", "Al", "Al", "Al", "Al", "Ni", "Ni", "Ni", "Ni", "Ni", "Ni", "Al", "Al", "Al", "Al", "Al", "Al", "Ni", "Ni", "Ni", "Ni", "Ni", "Ni", "Al", "Al", "Al", "Al", "Al", "Al", "Ni", "Ni", "Ni", "Ni", "Ni", "Ni", "Al", "Al", "Al", "Al", "Al", "Al", "Ni", "Ni", "Ni", "Ni", "Ni", "Ni"], "positions_angstrom": [[2.333, 3.515, 5.627], [2.333, 8.184, 5.627], [2.333, 12.852, 5.627], [2.333, 1.152, 5.628], [2.333, 5.821, 5.628], [2.333, 10.489, 5.628], [4.667, 0.0, 5.5], [4.667, 4.668, 5.5], [4.667, 9.337, 5.5], [4.667, 2.334, 6.493], [4.667, 7.003, 6.493], [4.667, 11.671, 6.493], [1.17, 14.005, 7.821], [1.17, 4.668, 7.821], [1.17, 9.337, 7.821], [3.497, 14.005, 7.821], [3.497, 4.668, 7.821], [3.497, 9.336, 7.821], [2.334, 2.334, 7.857], [2.334, 7.002, 7.857], [2.334, 11.671, 7.857], [0.0, 2.334, 8.978], [0.0, 7.003, 8.978], [0.0, 11.671, 8.978], [2.346, 3.485, 10.128], [2.333, 8.167, 10.118], [2.321, 12.838, 10.119], [2.329, 1.181, 10.134], [2.342, 5.845, 10.114], [2.334, 10.516, 10.118], [-0.017, -0.0, 10.172], [0.017, 4.664, 10.149], [0.002, 9.344, 10.165], [4.704, 2.328, 11.293], [4.625, 7.008, 11.28], [4.65, 11.678, 11.277], [1.131, 14.03, 12.517], [1.142, 4.663, 12.609], [1.136, 9.372, 12.714], [3.504, -0.034, 12.743], [3.515, 4.689, 12.447], [3.508, 9.339, 12.517], [2.407, 2.333, 12.442], [2.239, 7.008, 12.4], [2.305, 11.683, 12.39], [0.091, 2.5, 13.446], [-0.115, 6.936, 13.4], [-0.038, 11.64, 13.447], [4.646, 8.446, 15.324], [6.128, 5.888, 15.179], [7.425, 10.446, 15.008], [4.557, 15.076, 15.394], [6.185, 12.972, 15.087], [7.47, 17.564, 14.984], [7.035, 8.0, 14.538], [3.769, 5.81, 15.343], [5.159, 10.721, 15.524], [6.928, 15.239, 14.614], [3.789, 12.83, 15.425], [5.165, 17.677, 15.411], [6.107, 9.426, 17.331], [7.593, 7.151, 17.181], [4.48, 11.796, 17.445], [6.079, 16.412, 17.252], [7.556, 14.135, 17.268], [4.489, 18.794, 17.396], [5.263, 7.09, 17.366], [6.829, 18.768, 17.298], [3.763, 9.47, 17.373], [5.236, 14.071, 17.43], [6.825, 11.765, 17.248], [3.732, 16.478, 17.311], [4.498, 8.28, 19.378], [6.054, 5.946, 19.378], [7.61, 10.614, 19.378], [4.498, 15.282, 19.378], [6.054, 12.948, 19.378], [7.61, 17.617, 19.378], [6.832, 8.28, 19.378], [3.72, 5.946, 19.378], [5.276, 10.614, 19.378], [6.832, 15.282, 19.378], [3.72, 12.948, 19.378], [5.276, 17.617, 19.378], [6.054, 9.447, 21.399], [7.61, 7.113, 21.399], [4.498, 11.781, 21.399], [6.054, 16.45, 21.399], [7.61, 14.115, 21.399], [4.498, 18.784, 21.399], [5.276, 7.113, 21.399], [6.832, 18.784, 21.399], [3.72, 9.447, 21.399], [5.276, 14.115, 21.399], [6.832, 11.781, 21.399], [3.72, 16.45, 21.399]]}, "notes_on_the_results": {"known_limit": "The work to part is the strained film's, while the metal's surface energy is the unstrained one. The contact angle, the cap on the work of adhesion and any interface energy therefore mix the two, and may be biased where the strain changes the film's area by over 5%, as it does in this cell. The size of that bias wasn't calculated. "}, "run_times": ["search of a film's placings with PET-MAD (96 atoms): 74 s on 16 vCPUs (AMD EPYC).", "r²SCAN+rVV10 relaxation of a slab, 5 runs (48 to 96 atoms): 40 to 820 s each on 16 vCPUs (AMD EPYC, Intel Xeon)."]}